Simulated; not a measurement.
{"formula": "CaLu2O4", "space_group": "Pnma", "property": "point defect", "of": {"defect": "interstitial Lu"}, "method": {"name": "DD-RSH-CAM supercell at one k-point, with the atoms held where r²SCAN left them after a search in PBEsol, and corrected for its size", "program": "VASP 6.6.1, with our DFT code for the band gap and the permittivities, and pydefect 0.10.1 for the correction", "known_error": "This sort of defect wasn't checked systematically, but donors' levels deeper than 0.1 eV were 0.4 eV from measured ones on average, and anion vacancies' 0.2 eV."}, "notes": ["Charges from +3 to −1 were calculated, in a supercell of 84 atoms whose images lie 9.7 Å apart. There, at one mean-value k-point, away from Γ, VASP relaxed 15 defect structures with PBEsol, and then, with r²SCAN, the best at each charge that the defect held. A relaxation stops, often at its first step in the second functional, once it is predicted to gain under 4 meV more in the first or 8 meV in the second, and that gain is counted. One that runs out of steps may have up to 50 meV left. The size correction (after Kumagai and Oba) uses a static permittivity of 18 to 48 by axis.", "Each charge's spin was chosen at a k-point that splits degenerate levels, and in PBEsol unless another came close there, so a higher one may be the true one. Only its likeliest places were calculated, so a lower one may have been missed. Only the nearest neighbours are listed, so longer bonds may be left out.", "In our tests on nine oxides of Zn, Cd or main-group metals, DD-RSH-CAM's gap was always wider than the measured one, by 0.7 eV on average. So this gap may be too wide, and levels may lie nearer one edge or both than is given.", "The remaining notes are on the crystal's structure and ground state.", "The gap in r²SCAN is typically 20 to 30% too narrow, by our tests."], "caution": "Some of these results are doubtful; see the notes after them.", "values": {"host_band_gap_eV": 6.85, "stable_charges": [3, 1, 0], "transition_levels": [{"charges": "+3/+1", "above_valence_band_eV": 5.45, "below_conduction_band_eV": 1.4}, {"charges": "+1/0", "above_valence_band_eV": 5.57, "below_conduction_band_eV": 1.28}]}, "structure": {"cell": {"a": 9.692, "b": 3.285, "c": 11.549}, "sites": [["Ca", "4c", 0.2454, 0.25, 0.1489], ["Lu", "4c", 0.0769, 0.25, 0.8895], ["Lu", "4c", 0.0786, 0.25, 0.3876], ["O", "4c", 0.0781, 0.25, 0.5801], ["O", "4c", 0.2866, 0.25, 0.8185], ["O", "4c", 0.3685, 0.25, 0.5214], ["O", "4c", 0.491, 0.25, 0.2858]], "relaxed_in": "r²SCAN", "starting_structure": "a measured one from the Crystallography Open Database"}, "ground_state": {"method": "r²SCAN", "program": "our DFT code", "energy_above_hull_meV_per_atom": 32, "magnetic_order": "none"}, "notes_on_the_results": {"notes": ["VASP then ran DD-RSH-CAM on five of the defect's structures and on the perfect cell, with the atoms held. Those are the states that were stable in r²SCAN or might become so, and the hybrid hasn't tested any other charge. The valence-band top is the perfect cell's highest level, moved by r²SCAN's step from its k-point to the true top, and the gap of 6.9 eV is DD-RSH-CAM's by our DFT code. DD-RSH-CAM's share of exact exchange falls from 100% at short range to 25% at long range, which is the inverse of the crystal's electronic permittivity, and is half way between at 0.3 Å.", "As the Fermi level rises through the gap, the defect's charge goes from +3 to +1, then 0. (+3/+1) lies 5.45 eV above the valence-band top and 1.40 eV below the conduction-band bottom. It takes more than one electron at once (negative U), and there the charge +2 lies 0.21 eV higher. (+1/0) lies 5.57 eV above the valence-band top and 1.28 eV below the conduction-band bottom. No negative state was found to be stable in the gap.", "Counting from the valence-band top, the study from r²SCAN's energies, in HSE06's gap of 5.3 eV, has (+3/+2) at 4.30 eV; (+2/0) at 4.41 eV. That puts (+3/+2) 1.04 eV and (+2/0) 0.93 eV below HSE06's conduction-band bottom. That study's energy at a charge of +2 isn't plain r²SCAN's, whose self-interaction tends to spread a carrier. The trapped electron's energy is taken from its orbital, as calculated in the same structure without that carrier. Not all of that study's levels are settled.", "At a charge of +3, it has 5 O at 2.05 to 2.21 Å and 1 Ca at 2.50 Å, and one Ca atom has moved 0.8 Å away from it. At a charge of +1, it has 4 O at 2.00 to 2.13 Å, and 2 Lu atoms have moved 0.8 to 0.9 Å away from it. At a charge of 0, with one unpaired electron and 67% of the atoms' spin on three Lu, it has 4 O at 2.02 to 2.12 Å, and 2 Lu atoms have moved 0.9 Å away from it.", "At a charge of +3, DD-RSH-CAM leaves a force of 0.8 eV/Å, net of any in the perfect cell, on an atom, so that state might gain up to some tenths of an eV by relaxing. With self-interaction taken out, the study in r²SCAN traps an electron 1.04 eV from the conduction-band bottom, at a charge of +2. Methods can differ by half an eV or more on such a carrier, even on one structure."]}, "run_times": {"this_property": ["Our DFT code, r²SCAN DFPT permittivity and Born charges with their ground state (28 atoms, 24 k-points, further k-points of its own for the field's response): 27 s on 16 vCPUs (AMD EPYC).", "Our DFT code, RPA@r²SCAN dielectric matrix at one q-point with its ground state (28 atoms, 3 k-points, 1,534 empty bands, 150 eV screening cutoff): 67 s on 16 vCPUs (Intel Xeon).", "Our DFT code, DD-RSH-CAM single point (28 atoms, 12 k-points): 2.0 min on 16 vCPUs (AMD EPYC).", "Our DFT code, r²SCAN single point (28 atoms, 24 k-points): 21 s on 4 vCPUs (Intel Xeon 6975P-C).", "Our DFT code, HSE06 single point (28 atoms, 12 k-points): 70 s on 16 vCPUs (Intel Xeon).", "Our DFT code, r²SCAN single point with band energies (28 atoms, 81 k-points, bands at 4 k-points): 30 s on 4 vCPUs (Intel Xeon 6975P-C).", "Our DFT code, r²SCAN DFPT Γ-point phonons, permittivity and Born charges with their ground state (28 atoms, 24 k-points, further k-points of its own for the field's response): 1.8 min on 16 vCPUs (AMD EPYC).", "pydefect, finite-size charge corrections, 28 runs: 2 to 8 s each on 4 vCPUs, summing to 92 s.", "Its runs, timed or not, include those on the perfect crystal, and the semilocal search for the defect's structures."]}}